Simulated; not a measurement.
{"formula": "Ba2SnS4", "space_group": "P2_1/c", "property": "orbital make-up of the electronic states", "method": {"name": "r²SCAN+rVV10, with Löwdin's projections of the states", "program": "our DFT code", "known_error": "In our tests on 61 crystals, our DFT code and VASP agreed within 0.05 eV on a centre and 1 point on a share nine times in ten, but another choice of orbitals often changes a share by 10 to 60% of itself, and typically moves a centre by 0.1 eV, or by 0.3 for an early metal's d and 0.7 for a metal's p."}, "notes": ["Our DFT code projects the states on free atoms' orbitals, made orthogonal by Löwdin's method, and our own script averages over energy, so counts and shares are approximate.", "A shell's centre is the mean energy of the middle 80% of its filled states, over all its element's atoms, and its marks are the means around their 10% and 90% points. Its count includes its share of the bonds, so a formally empty shell has one too.", "Energies are from the valence-band top, and states are counted down to −17 eV. A shell may have gaps between its marks, so its centre is a mean and needn't be a level. Weight in a distant band can pull a mark far out, and the centre too.", "The shares of the highest filled and the lowest empty state are means over any states that are degenerate with them. Those within 0.3 eV can differ, since a flatter band nearby can outweigh that state.", "The rest of the states lies in shells that aren't named, such as most elements' outer s, or in no orbital, as between the atoms. Most metals' empty p shells aren't projected on, so their neighbours' counts and shares take in part of that weight.", "The empty d shell of Ba is projected on for the shares, and not for the counts.", "The d shell of Ba is wide enough to take in part of the neighbours' states, so its weight in the filled states can be too high.", "These states are calculated without spin–orbit coupling, which would split Ba 5p and Sn 5p.", "The remaining notes are on the crystal's structure and ground state.", "The gap in r²SCAN+rVV10 is typically 20 to 30% too narrow, by our tests."], "structure": {"cell": {"a": 8.544, "b": 8.49, "c": 11.996, "beta": 112.61}, "sites": [["Ba", "4e", 0.0434, 0.2016, 0.3518], ["Ba", "4e", 0.4288, 0.1264, 0.1652], ["Sn", "4e", 0.299, 0.6871, 0.9901], ["S", "4e", 0.0885, 0.6143, 0.4421], ["S", "4e", 0.2425, 0.0166, 0.6088], ["S", "4e", 0.2712, 0.598, 0.7943], ["S", "4e", 0.4291, 0.1931, 0.9025]], "relaxed_in": "r²SCAN+rVV10", "starting_structure": "a calculated one from the Materials Project"}, "values": {"filled_shells": {"Ba 5p": {"electrons_per_atom": 6.0, "centre_eV": -12.05, "lower_mark_eV": -12.8, "upper_mark_eV": -11.1}, "Sn 5s": {"electrons_per_atom": 1.2, "centre_eV": -8.12, "lower_mark_eV": -13.2, "upper_mark_eV": -5.8}, "Sn 5p": {"electrons_per_atom": 2.1, "centre_eV": null, "lower_mark_eV": null, "upper_mark_eV": -2.3}, "S 3p": {"electrons_per_atom": 5.0, "centre_eV": -1.61, "lower_mark_eV": -3.8, "upper_mark_eV": -0.5}}, "shares_within_0.3_eV_of_the_valence_band_top_percent": {"S 3p": 88, "Ba 5d": 5, "Sn 5p": 2, "Sn 5s": 1, "the rest": 5}, "shares_within_0.3_eV_of_the_conduction_band_bottom_percent": {"S 3p": 34, "Sn 5s": 27, "Ba 5d": 15, "Sn 5p": 1, "the rest": 23}, "shares_of_the_highest_filled_state_percent": {"S 3p": 89, "Ba 5d": 5, "Sn 5p": 2, "the rest": 4}, "shares_of_the_lowest_empty_state_percent": {"S 3p": 30, "Sn 5s": 24, "Ba 5d": 11, "Sn 5p": 1, "the rest": 35}}, "ground_state": {"method": "r²SCAN+rVV10", "program": "our DFT code", "energy_above_hull_meV_per_atom": 0, "magnetic_order": "none"}, "notes_on_the_results": {"notes": ["Part of Sn 5p lies far down, among the s bands, which pull its lower mark down to −12.2 eV, and can pull its centre too, which comes out at −5.49 eV, so neither is given as a value.", "The highest energy at which Ba 5p holds most of the states is −11.51 eV, with no empty range between that and the next filled states."]}, "run_times": {"this_property": ["Our DFT code, r²SCAN+rVV10 single point with density of states, 2 runs (28 atoms, 3×3×3 k-mesh, 245-point k-mesh for the density of states): 83 s to 2.0 min each on 16 vCPUs.", "Of these, the runs added for the analysis of the shells (methods run: r²SCAN+rVV10) used 33 vCPU-minutes.", "Of these, the runs added for the analysis of the band edges (methods run: r²SCAN+rVV10) used 22 vCPU-minutes.", "A calculation may also rest on runs that weren't added for it."]}}